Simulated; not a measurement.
{"formula": "CsGa7", "space_group": "R-3m", "property": "relaxed structure and formation energy", "method": {"name": "r²SCAN", "program": "dft", "known_error": "On alloys and other crystals with few anions or none in our tests, it missed measured formation enthalpies by 0.05 eV per atom and volumes by 1.5% on average. Its competing phases and elements may have used one too. Put on one zero, their energies agreed within 0.13 meV per atom in nine of ten, but about one magnetic run in fifty ended in another state."}, "notes": ["The hull is built from a list of measured and predicted phases of these elements, in the same method. Most of those were relaxed by a learned potential and then loosely by DFT, which in a few left the potential's cell as it was.", "The states at the Fermi level are averaged over about 0.1 eV.", "A label such as Ga1 counts that element's sites, in the structure's order.", "The formation energy is relative to bcc Cs and α-Ga.", "Our list of phases has no other structure of this formula, so none was compared."], "values": {"formation_energy_eV_per_atom": -0.158, "energy_above_hull_meV_per_atom": 0, "cohesive_energy_eV_per_atom": 2.73, "band_gap_eV": 0.0, "states_at_fermi_level_per_eV_per_atom": 0.2, "unenhanced_sommerfeld_coefficient_mJ_per_K2_per_mol_of_atoms": 0.47, "density_g_per_cm3": 5.6, "volume_Å3_per_atom": 23.01, "magnetic_order": "none", "dimensions_of_bonding": 3, "is_polar": false, "nearest_neighbours_Å": {"Ga–Ga": 2.53, "Cs–Ga": 3.78}, "neighbours": {"Cs": "15 Ga at 3.78 to 3.87 Å and 3 Cs at 4.14 Å", "Ga1": "4 Ga at 2.60 Å and 3 Cs at 3.87 Å", "Ga2": "7 Ga at 2.53 to 2.79 Å and 1 Cs at 3.83 Å [2 more Ga at 3.67 Å]", "Ga3": "6 Ga at 2.60 to 2.79 Å and 3 Cs (1 at 3.78 and 2 at 3.82 Å)"}, "lowest_mixture_of_other_formulas": [{"formula": "CsGa3", "space_group": "I-4m2", "share_of_atoms": 0.5, "formation_energy_eV_per_atom": -0.226, "structure_is_from": "the Materials Project"}, {"formula": "Ga", "share_of_atoms": 0.5}], "energy_above_that_mixture_meV_per_atom": -45}, "measured": ["Measured at an unlisted temperature: a = 6.620 Å and c = 29.045 Å (Journal of the Less-Common Metals 108, 163, 1985; COD 1525536). The relaxed volume is 0.2% larger. In the measured cell, the relaxed fractional coordinates put every atom within 0.16 Å of its measured place. One Ga atom's nearest neighbours in the measured crystal include Ga at 2.31 Å, and in the relaxed one those two lie 2.61 Å apart.", "Measured: volume 22.97 Å³/atom (diffraction)."], "structure": {"cell": {"a": 6.644, "c": 28.889}, "sites": [["Cs", "6c", 0, 0, 0.1936], ["Ga", "6c", 0, 0, 0.4549], ["Ga", "18h", 0.1329, 0.8671, 0.6848], ["Ga", "18h", 0.1396, 0.8604, 0.0752]], "relaxed_in": "r²SCAN", "before_relaxation": {"source": "a measured one from the Crystallography Open Database", "space_group": "R-3m", "cell": {"a": 6.62, "c": 29.045}, "sites": [["Cs", "6c", 0, 0, 0.1953], ["Ga", "6c", 0, 0, 0.4602], ["Ga", "18h", 0.1283, 0.8717, 0.6835], ["Ga", "18h", 0.14, 0.86, 0.0774]]}}, "notes_on_the_results": {"notes": ["DFT reaches this structure both by itself and after a learned potential has taken the relaxation's first steps. No distortion of lower symmetry was looked for, except any that an order of spins or orbitals brings, so the crystal may be unstable against one.", "The relaxed crystal is itself among the listed phases, one from the Materials Project, and the Materials Project or the COD lists a sample in its space group.", "No moments survive from a start with parallel spins.", "Its electrons could fill whole bands, but these overlap the next by at least 0.83 eV."]}, "run_times": {"relaxation_and_ground_state": ["r²SCAN single point, 3 runs (16 atoms): from 15 s (108 k-points, light settings) to 20 s (36 k-points, spin-polarised) on 4 vCPUs (AMD EPYC), summing to 53 s.", "r²SCAN single point, 2 runs (16 atoms): 8 s (256 k-points) and 8 s (108 k-points, spin-polarised, light settings) on 16 vCPUs (AMD EPYC).", "r²SCAN relaxation, 3 runs (16 atoms, 5 steps): from 8 s (108 k-points) to 22 s (256 k-points) on 16 vCPUs (AMD EPYC), summing to 39 s.", "r²SCAN single point with band energies (16 atoms, 196 k-points, bands at 90 k-points): 17 s on 16 vCPUs (AMD EPYC).", "Together these used 23 vCPU-minutes."]}}